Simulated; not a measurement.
{"formula": "Tl3Bi3USe8", "space_group": "R-3m", "property": "magnetic ground state among collinear orders", "method": {"name": "r²SCAN+rVV10", "program": "dft", "known_error": "On compounds of Ce, Yb and the actinides in our tests, it told rightly whether a magnet has a net moment or is an antiferromagnet in 29 of 41, and gave moments to 30 of 43 that have no magnetic order. Its competing phases and elements may have used any of our builds. Put on one zero, their energies agreed within 0.13 meV per atom in nine of ten, but about one magnetic run in fifty ended in another state."}, "notes": ["The moments are spins alone, and a site's is that within a sphere whose radius is about 0.4 of its atom's shortest bond.", "A label such as Se2 counts that element's sites, in the structure's order.", "The values with spin–orbit coupling rest on a further run, with no atom moved and the spins started along c. All the others leave it out. A small change in an actinide's spin doesn't show that the coupling matters little.", "A partly filled 5f shell has several states in r²SCAN, and a calculation can end in one that is up to 0.1 eV per atom above the lowest, with another gap and another ranking of the magnetic orders.", "The moments on uranium are the spins alone, without the orbital moment, which opposes the spin and is usually as large or larger. The real moments on uranium, and their order, may be quite different, or they may vanish.", "r²SCAN puts the filled 5f levels of uranium too high and the empty ones too low, so the real gap may be much wider than r²SCAN's.", "The ground state's band edges weren't searched for again with spin–orbit coupling, so its gap with that may be too wide. The ground state's two gaps alone don't show whether spin–orbit coupling has inverted the bands.", "With spin–orbit coupling a gap in r²SCAN+rVV10 is usually too narrow, unless the bands are inverted, so it needn't be nearer the real one than the gap without."], "caution": "Some of these results are doubtful; see the notes after them.", "values": {"magnetic_order": "antiferromagnetic", "kind_of_order_is_decided_in_this_method": false, "net_moment_μB_per_formula_unit": 0.0, "site_moments_μB": {"U": [2.02, -2.02], "Se2": [0.03, -0.03]}, "with_spin_orbit": {"sizes_of_spin_moments_μB": {"U": 1.83}}, "without_it_on_the_same_k_points": {"sizes_of_spin_moments_μB": {"U": 2.02}}, "list_of_orders_from_another_structure_or_filling": [{"order": "the ground state's order (spins opposed in 2/3 of the U–U pairs at 8.43 Å and 1/3 at 9.01 Å)", "energy_meV_per_magnetic_atom": -304}, {"order": "spins opposed in 2/3 of the U–U pairs at 8.43 Å and 2/3 at 9.01 Å", "energy_meV_per_magnetic_atom": -39}, {"order": "parallel spins", "energy_meV_per_magnetic_atom": 0}, {"order": "spins opposed in none of the U–U pairs at 8.43 Å and all at 9.01 Å", "energy_meV_per_magnetic_atom": 0.3}]}, "structure": {"cell": {"a": 8.421, "c": 22.796}, "sites": [["Tl", "9d", 0.5, 0, 0.5], ["Bi", "9e", 0.5, 0, 0], ["U", "3a", 0, 0, 0], ["Se", "6c", 0, 0, 0.2604], ["Se", "18h", 0.1623, 0.8377, 0.0707]], "relaxed_in": "r²SCAN+rVV10", "starting_structure": "a calculated one from the Alexandria database"}, "ground_state": {"method": "r²SCAN+rVV10", "program": "dft", "energy_above_hull_meV_per_atom": 14}, "notes_on_the_results": {"notes": ["By their coarse meshes of k-points, the list's energies can be several meV off.", "The magnetic order is undecided, since the lowest states are too close to rank with confidence. One of them has a net moment of 2.0 μB per formula unit, and the values are for another. Spins are opposed in 2/3 of the U–U pairs at 8.42 Å and in 1/3 at 9.02 Å. The spins form alternating (101) layers, 6.9 Å apart. With its spins parallel, the net moment is 2.00 μB per formula unit, which counts the spin outside the spheres too.", "This is the lowest state found from five collinear starts. The list's distances and energies, per U, are from rougher runs with fewer k-points, on the structure to which parallel spins first relaxed. With the two compared states relaxed and with the full k-points, this state lies 0.6 meV per U below parallel spins. The gap depends on the order: in r²SCAN+rVV10 and on the same k-points, another state, with a net moment of 2.0 μB per formula unit, has a gap that is 0.08 eV narrower. The list leaves out the state without moments, which lies at +1321. In the list, the state at 0 is a metal.", "Parallel spins gain 321 meV per U by a distortion that changes the crystal's symmetry, to which an opposed order led, and the comparison allows for that. Much of that gain may come from another filling of the f orbitals, and not from the atoms' moves.", "In its magnetic order, a distortion strains the crystal by up to 0.3%, which is averaged out in the structure that is given.", "The list is from before parallel spins gained 321 meV per U, so its differences hold much of that gain, and aren't couplings of the spins."]}}